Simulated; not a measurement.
{"formula": "KAlS2", "space_group": "C2/c", "property": "spin–orbit splittings at the band edges", "method": {"name": "r²SCAN with spin–orbit coupling", "program": "dft", "known_error": "In our tests on 11 semiconductors with no atom heavier than tellurium, r²SCAN's split-off energies were typically 5% under the measured ones (in Carrier and Wei, arXiv:cond-mat/0403409), while its gaps are usually too narrow, and its spin splittings have had only one test against measurement (Sakano et al., arXiv:1205.3005)."}, "notes": ["The bands, and so the gap, were made self-consistent with spin–orbit coupling, with no atom moved.", "The crystal has an inversion, which with time reversal keeps every level twofold, so no band's spins are split.", "Coordinates of k are in the reciprocal axes of the conventional cell.", "The remaining notes are on the crystal's structure and ground state.", "The gap in r²SCAN+rVV10 is typically 20 to 30% too narrow, by our tests."], "caution": "The crystal's structure or ground state is in some doubt; see the notes after the results.", "structure": {"cell": {"a": 7.625, "b": 10.708, "c": 5.774, "beta": 118.62}, "sites": [["K", "4e", 0, 0.1373, 0.25], ["Al", "4e", 0, 0.5074, 0.25], ["S", "8f", 0.1894, 0.3901, 0.1299]], "relaxed_in": "r²SCAN+rVV10", "starting_structure": "a calculated one, made by putting other elements into a structure from the Materials Project or the Crystallography Open Database and relaxing it with the learned potential PET-OMat"}, "values": {"r²SCAN_gap_without_the_coupling_eV": 4.13, "r²SCAN_gap_with_the_coupling_eV": 4.13, "valence_top_at": "near k = (0, 0.25, 0)", "conduction_bottom_at": "Γ", "valence_spin_splitting_meV": 0, "valence_spin_splitting_coefficient_α_eV_Å": 0, "conduction_spin_splitting_meV": 0, "conduction_spin_splitting_coefficient_α_eV_Å": 0}, "ground_state": {"method": "r²SCAN+rVV10", "program": "dft", "energy_above_hull_meV_per_atom": 47, "magnetic_order": "none"}, "notes_on_the_results": {"notes": ["Without the coupling, neither edge is a threefold level that lies clear of the other bands, so no split-off energy is given.", "The remaining notes are on the crystal's structure and ground state.", "The crystal lies 47 meV per atom above another structure of this formula, one from Alexandria in space group C2/c too but with its atoms arranged differently."]}, "run_times": {"this_property": ["r²SCAN single point, 2 runs (8 atoms): 7 s (45 k-points) and 16 s (192 k-points) on 4 vCPUs (Intel Xeon).", "r²SCAN single point with band energies, 2 runs (8 atoms, 45 k-points): 10 s (bands at 14 k-points) and 19 s (bands at 96 k-points) on 4 vCPUs (Intel Xeon).", "r²SCAN+SOC single point with band energies (8 atoms, 45 k-points, with a search for the band edges over many further k-points): 20 s on 16 vCPUs (Intel Xeon).", "Together these used 8.8 vCPU-minutes."]}}